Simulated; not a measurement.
{"formula": "BaSeF6", "space_group": "R-3m", "property": "elastic stiffness", "method": {"name": "r²SCAN, from the stresses under strains of about 1% with the atoms relaxed, at 0 K", "program": "dft", "known_error": "In our tests of r²SCAN on semiconductors and insulators without moments, the bulk modulus was typically 6% from the measured one (167 crystals), and the shear modulus 4%, mostly too high (57)."}, "notes": ["The constants are the independent ones, in Voigt's notation, with x along a and y in the plane of a and b.", "The remaining notes are on the crystal's structure and ground state.", "The gap of a halide in r²SCAN is typically 25 to 35% too narrow, by our tests."], "values": {"bulk_modulus_GPa": null, "shear_modulus_GPa": null, "young_modulus_GPa": null, "poisson_ratio": null, "elastically_stable": false, "elastic_constants_GPa": {"C11": 79.6, "C12": 33.3, "C13": 26.1, "C33": 73.5, "C44": -1.7, "C14": -5.3}, "density_g_per_cm3": 4.43}, "structure": {"cell": {"a": 5.311, "c": 15.208}, "sites": [["Ba", "3a", 0, 0, 0], ["Se", "3b", 0, 0, 0.5], ["F", "18h", 0.1667, 0.8333, 0.4225]], "relaxed_in": "r²SCAN", "starting_structure": "a calculated one from the Alexandria database"}, "ground_state": {"method": "r²SCAN", "program": "dft", "energy_above_hull_meV_per_atom": 139, "magnetic_order": "none"}, "notes_on_the_results": {"notes": ["The crystal is mechanically unstable, and has no moduli: a strain in the proportions ε₁ = 0.1, ε₂ = −0.1, ε₄ = 1 lowers its energy.", "The remaining notes are on the crystal's structure and ground state.", "Another structure of this formula, one from Alexandria in space group R-3m too but with its atoms arranged differently, lies 95 meV per atom below the crystal."]}, "run_times": {"this_property": ["r²SCAN relaxation in a fixed cell for the elastic constants, 4 runs (8 atoms, 196 k-points): from 6 s (3 steps) to 8 s (5 steps) on 16 vCPUs (Intel Xeon), summing to 28 s.", "r²SCAN relaxation in a fixed cell for the elastic constants (8 atoms, 196 k-points, 1 step): 8 s on 4 vCPUs (Intel Xeon).", "Together these used 8.0 vCPU-minutes."]}}